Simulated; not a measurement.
{"formula": "Ba2RhPaO6", "space_group": "Fm-3m", "property": "spin–orbit splittings at the band edges", "method": {"name": "r²SCAN with spin–orbit coupling", "program": "dft", "known_error": "In our tests on 11 semiconductors with no atom heavier than tellurium, r²SCAN's split-off energies were typically 5% under the measured ones (in Carrier and Wei, arXiv:cond-mat/0403409), while its gaps are usually too narrow, and its spin splittings have had only one test against measurement (Sakano et al., arXiv:1205.3005)."}, "notes": ["The bands, and so the gap, were made self-consistent with spin–orbit coupling, with no atom moved.", "The crystal has an inversion, which with time reversal keeps every level twofold, so no band's spins are split.", "The remaining notes are on the crystal's structure and ground state.", "Few compounds of Pa have been made, so a missing competing phase is likelier than usual.", "Where empty 5f levels set the gap, that in r²SCAN can be far narrower than a hybrid functional's, and we haven't tested it against measurement.", "With spin–orbit coupling a gap in r²SCAN is usually too narrow, so it needn't be nearer the real one than the gap without."], "structure": {"cell": {"a": 8.407}, "sites": [["Ba", "8c", 0.25, 0.25, 0.25], ["Rh", "4a", 0, 0, 0], ["Pa", "4b", 0.5, 0.5, 0.5], ["O", "24e", 0.2436, 0, 0]], "relaxed_in": "r²SCAN", "starting_structure": "a calculated one from the Alexandria database"}, "values": {"r²SCAN_gap_without_the_coupling_eV": 2.28, "r²SCAN_gap_with_the_coupling_eV": 2.17, "valence_top_at": "X", "conduction_bottom_at": "X", "valence_spin_splitting_meV": 0, "valence_spin_splitting_coefficient_α_eV_Å": 0, "conduction_spin_splitting_meV": 0, "conduction_spin_splitting_coefficient_α_eV_Å": 0}, "ground_state": {"method": "r²SCAN", "program": "dft", "energy_above_hull_meV_per_atom": 0, "magnetic_order": "none"}, "notes_on_the_results": {"notes": ["Without the coupling, neither edge is a threefold level that lies clear of the other bands, so no split-off energy is given."]}, "run_times": {"this_property": ["r²SCAN+SOC single point with band energies (10 atoms, 4×4×4 k-mesh, with a search for the band edges over many further k-points): 7 s on 16 vCPUs (AMD EPYC)."]}}